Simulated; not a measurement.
{"formula": "Ca2LaAlO", "space_group": "P4/mmm", "property": "plasma frequency and Fermi velocity", "method": {"name": "r²SCAN", "program": "The DFT code and BoltzTraP2 26.3.1", "known_error": "In our tests on 28 metals, its plasma frequencies missed the measured ones by 13% in the median and were mostly too high, most of all in the magnets Fe and FeSn, at 1.7 and 2.6 times the measured."}, "notes": ["BoltzTraP2 interpolated the bands from 1045 irreducible k-points. The sums over the Fermi surface are at 300 K, without spin–orbit coupling. The plasma frequency is Drude's, unscreened. All electrons are taken to have one mean free path λ, which isn't calculated. Correlations that make electrons heavier are left out."], "caution": "Some of these results are doubtful; see the notes after them.", "values": {"plasma_frequency_eV": 1.18, "rms_fermi_velocity_1e5_m_per_s": 2.8, "resistivity_times_mean_free_path_1e-16_ohm_m2": 118, "lowest_plasma_frequency_eV": 0.55, "highest_plasma_frequency_eV": 1.39, "resistivity_times_mean_free_path_along_best_axis_1e-16_ohm_m2": 92.3, "resistivity_times_mean_free_path_along_worst_axis_1e-16_ohm_m2": 267}, "structure": {"cell": {"a": 4.822, "c": 5.075}, "sites": [["Ca", "2e", 0, 0.5, 0.5], ["La", "1a", 0, 0, 0], ["Al", "1c", 0.5, 0.5, 0], ["O", "1b", 0, 0, 0.5]], "relaxed_in": "r²SCAN", "starting_structure": "a calculated one from the Alexandria database"}, "ground_state": {"method": "r²SCAN", "program": "dft", "energy_above_hull_meV_per_atom": 37, "magnetic_order": "none"}, "notes_on_the_results": {"notes": ["The plasma frequency is 1.39 eV in the ab plane and 0.55 along c, with a root mean square of 1.18. On their own k-mesh, these sums have 0.16 states per eV and atom at the Fermi level.", "The resistivity times λ is 92.3 × 10⁻¹⁶ Ω m² in the ab plane and 267 along c, with a harmonic mean of 118.", "In this method it has few carriers, whose number rests on a slight overlap of the bands, so these figures are only rough.", "The remaining notes are on the crystal's structure and ground state.", "The ground state's bands, in r²SCAN, touch or overlap only slightly, and that functional can close a real gap."]}, "run_times": {"this_property": ["r²SCAN single point with band energies, 5 runs (5 atoms, 360 k-points): from 11 s (bands at 70 k-points) to 16 s (bands at 320 k-points) on 4 vCPUs (AMD EPYC), summing to 66 s.", "r²SCAN single point with band energies, 2 runs (5 atoms, 360 k-points): 6 s (bands at 420 k-points) and 10 s (bands at 1,045 k-points) on 16 vCPUs (AMD EPYC).", "BoltzTraP2, band interpolation and Boltzmann transport, 4 runs (5 atoms, 5 bands): from 3 s (70 irreducible k-points) to 11 s (1,045 irreducible k-points) on 4 vCPUs (AMD EPYC), summing to 21 s.", "Together these used 10 vCPU-minutes."]}}